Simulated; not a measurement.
{"formula": "Ba2MgSi2O7", "space_group": "C2/c", "property": "point defect", "of": {"defect": "Al on Si's site"}, "method": {"name": "r²SCAN supercell at one k-point, searched from several starting structures in PBEsol, corrected for its size, and set against HSE06's band edges", "program": "VASP 6.6.1, with our DFT code for the band edges and the permittivity, and pydefect 0.10.1 for the correction", "known_error": "Twenty-four acceptors' levels were 0.26 eV from measured ones on average, and mostly too deep, and localised holes were up to 0.8 eV too deep; formation energies were 0.5 eV off for Schottky and Frenkel pairs, nearly all in halides, and a like calculation of neutral oxygen vacancies was 0.8 eV off."}, "notes": ["Charges from +1 to −1 were calculated, in a supercell of 72 atoms whose images lie 9.6 Å apart. There, at one mean-value k-point, away from Γ, VASP relaxed eleven defect structures with PBEsol, and then, with r²SCAN, the best at each charge that the defect held. A relaxation stops, often at its first step in the second functional, once it is predicted to gain under 4 meV more in the first or 8 meV in the second, and that gain is counted. One that runs out of steps may have up to 50 meV left. The size correction (after Kumagai and Oba) uses a static permittivity of 7.3 to 9.7 by axis.", "The remaining notes are on the crystal's structure and ground state.", "The gap in r²SCAN is typically 20 to 30% too narrow, by our tests."], "caution": "Some of these results are doubtful; see the notes after them.", "values": {"host_band_gap_eV": 6.25, "stable_charges": [0, -1], "further_charges_may_be_stable": true, "transition_levels": [{"charges": "0/-1", "above_valence_band_eV": 1.86, "below_conduction_band_eV": 4.39, "kind": "hole localised at the defect"}], "formation_energy_with_fermi_level_at_valence_band_top_eV": {"+1": 1.77, "0": 1.6, "-1": 3.46}, "formation_energy_with_fermi_level_in_mid_gap_eV": 0.34, "growth_for_these_energies": {"favours_the_defect": "most", "chemical_potentials_from_elements_at_0_K_eV": {"Al": -6.77, "Si": -7.65}, "in_equilibrium_with": ["O₂ gas at 1000 K and 1 bar", "solid MgO from the Materials Project", "solid MgAl₂O₄ from the Materials Project", "solid Ba₂SiO₄ from the Materials Project"]}, "unpaired_electrons": {"0": 1, "-1": 0}, "capture_of_a_carrier": {"charge_before": 0, "captures": "electron", "zero_phonon_line_eV": 4.39, "relaxation_energy_eV": 1.25, "mean_phonon_energy_meV": 57, "huang_rhys_factor": 21.9, "classical_barrier_to_nonradiative_capture_eV": 1.96, "emission_peak_if_radiative_eV": 3.14, "emission_width_at_300_K_eV": 0.7}}, "structure": {"cell": {"a": 8.429, "b": 10.739, "c": 8.463, "beta": 110.77}, "sites": [["Ba", "8f", 0.2264, 0.0437, 0.4742], ["Mg", "4e", 0, 0.7417, 0.25], ["Si", "8f", 0.1145, 0.2835, 0.1367], ["O", "4e", 0, 0.3343, 0.25], ["O", "8f", 0.0291, 0.3523, 0.9551], ["O", "8f", 0.1105, 0.1337, 0.132], ["O", "8f", 0.1983, 0.1567, 0.7673]], "relaxed_in": "r²SCAN", "starting_structure": "a calculated one from the Materials Project"}, "ground_state": {"method": "r²SCAN", "program": "our DFT code", "energy_above_hull_meV_per_atom": 0, "magnetic_order": "none"}, "notes_on_the_results": {"notes": ["Aligned by the mean electrostatic potential, HSE06's valence-band top lies 0.81 eV below r²SCAN's, and its conduction-band bottom 0.25 eV above r²SCAN's, whose gap is 5.19 eV with the supercell's settings. Unless it is said below, a deep level stays put while those edges move, so its depth changes by that edge's shift.", "At the level (0/−1) the hole is localised on a single O (one with 1 Al, 2 Ba and 1 Mg neighbours). Its energy is taken from the orbital that it empties, in the distorted cell with that orbital filled, since r²SCAN would spread it out, and moves with the valence-band top from r²SCAN to HSE06. It isn't known whether the defect can turn positive, since no starting structure put a second hole into the first one's distortion.", "At a charge of −1, it has 4 O at 1.74 to 1.78 Å, where Si had 4 O at 1.61 to 1.67 Å. At a charge of 0 the defect has the localised hole. 65% of its orbital is on one O, with 24% on another O nearby. The first O's bond to Al, of 1.75 Å, lengthens by 0.03 Å, its bond to Mg, of 1.91 Å, lengthens by 0.05 Å, and its 2 bonds to Ba, of 2.74 Å, lengthen by between 0.15 and 0.25 Å.", "At a charge of +1 it or the atoms near it can rearrange, but the best such structure that was found misses being stable by 0.17 eV where it comes nearest: it has 4 O at 1.67 to 1.78 Å, where Si had 4 O at 1.61 to 1.67 Å, and lies 0.3 Å off the site, and one O atom has moved 0.8 Å off its site, and two O have formed a bond of 1.56 Å.", "At a charge of 0 the defect can capture an electron from the conduction-band bottom, which frees 4.39 eV. The atoms then move, by 3.2 amu^½ Å in mass-weighted distance, and give 1.25 eV to phonons, so the emission peaks at 3.14 eV. Of that relaxation, 0.41 eV is the correction for the cell's size, mostly for the ions' polarisation beyond it. The motion and its forces are only those within the cell. By the forces that set off that motion, the phonons' mean energy is 57 meV, and so the Huang–Rhys factor is 22. That makes the band 0.63 eV wide at half its height in the cold, and 0.70 eV at 300 K. The two states' parabolas cross 2.0 eV up, which is the classical barrier to capture without light. Any error in HSE06's gap passes into these energies. Stiff modes rule the phonons' mean energy, so the Huang–Rhys factor is a lower bound. In our tests in GaN, this method's emission peaks were 0.15 to 0.9 eV too low.", "By this method a hole also traps itself in the perfect crystal, by 0.79 eV, so no more than the rest of its depth binds it to the defect.", "O₂ is taken as no richer than at 1000 K and 1 bar, and all else is at 0 K. With the Fermi level less than 2.79 eV below the conduction-band bottom its energy is below zero, so it would form until it had pushed the Fermi level back.", "Only the nearest neighbours are listed, so longer bonds may be left out. HSE06 often makes so wide a gap too narrow, by a few tenths of an eV or, in the widest, by over 2 eV, so levels may lie further from one edge or both than is given, and one just inside the true gap may be missed. The edges' error also passes into the formation energies of charged states, and of those with a shallow or localised carrier.", "Another form of this crystal is 1 meV per atom lower, so this one may be unstable to a distortion that this supercell can't hold."]}, "run_times": {"this_property": ["Our DFT code, r²SCAN single point (24 atoms, 30 k-points): 12 s on 4 vCPUs (AMD EPYC).", "Our DFT code, HSE06 single point with band energies (24 atoms, 18 k-points, bands at 1 k-point): 72 s on 16 vCPUs (AMD EPYC).", "Our DFT code, r²SCAN single point with band energies (24 atoms, 63 k-points, bands at 4 k-points): 9 s on 16 vCPUs (AMD EPYC).", "Our DFT code, r²SCAN DFPT Γ-point phonons, permittivity and Born charges with their ground state (24 atoms, 30 k-points, further k-points of its own for the field's response): 49 s on 16 vCPUs (AMD EPYC).", "pydefect, finite-size charge corrections, 15 runs: 2 to 3 s each on 4 vCPUs (AMD EPYC), summing to 35 s.", "Its runs, timed or not, include those on the perfect crystal, and any on an element, but not those behind its hull of competing phases."]}}